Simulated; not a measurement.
{"fragment": "SiI2OC(CH3)(CHC(CH3)(O))", "formula": "SiC5H7O2I2", "face": "IrSi(011)", "about": "Part of a network of reactions for the thermal atomic layer deposition of IrSi on itself. The slab was cut from the crystal at rev-vdW-DF2's lattice (a = 5.556, b = 3.295, c = 6.265 Å), and is 7.4 Å thick, with its lowest 50% of atoms held and Si outermost. In rev-vdW-DF2 it had the lowest surface energy, by only 1 to 3%, of 38 endings of 9 low-index faces that aren't polar, each in its smallest cell, at chemical potentials midway between those of the film's equilibria with its two neighbouring solids. In rev-vdW-DF2's tests of this slab with Cl, CO and an adatom, a finer k-mesh than the energies' moved an energy of adsorption by up to 0.03 eV (1.6%), and more held layers by 0.07 eV (4.1%), where the percentages are of those energies' mean size.", "method": "Plane-wave PAW DFT. rev-vdW-DF2 made the structures and vibrations, from starts that learned potentials proposed, and r²SCAN+rVV10, optB88-vdW and RPBE are single points on those structures. optB88-vdW is close kin to rev-vdW-DF2, so their agreement shows little, and RPBE has no dispersion, so it binds large fragments too weakly. A star marks what is adsorbed. Each fragment is alone in its cell on a clean face, where a film that grows is crowded and rough. Energies are electronic, with no zero-point energy unless they say so. The slab is Ir48Si48, with its lowest 48 atoms held, in a cell of 1.57 nm² by 25 Å, with a dipole correction. Its k-mesh is 2×2 shifted for structures and 2×2 shifted for energies, which are extrapolated from a Gaussian smearing of 0.2 eV. Each energy had a search for lower electronic states. rev-vdW-DF2's also tested for a magnet, and the other methods have spin only where it found one. Free molecules and solids were relaxed in rev-vdW-DF2 too, in cells and meshes of their own, and each method has one cutoff for them and the slab. Atoms count as bonded within 1.22 times the sum of their covalent radii plus 0.1 Å, and hollows of different stacking aren't told apart. Wavenumbers are with the slab held still, so by the reduced mass the stretch of a bond to one of its atoms is too low, by up to about half where that atom is much the lighter.", "search": "The learned potential PET-MAD relaxed 112 starts, which were made by docking it at random sites. It then tried 96 changes to the lowest. Another learned potential relaxed 144 more starts. DFT relaxed 4 of the proposed structures.", "known_errors": ["Against 9 binding energies of H, O and small molecules on Ru, Rh and Ir, derived from measurements, the mean absolute error was 0.33 eV (29% of the mean size) in rev-vdW-DF2, 0.49 (43%) in r²SCAN+rVV10, 0.33 (29%) in optB88-vdW and 0.29 (25%) in RPBE. In rev-vdW-DF2, all of them were too strong. RPBE's error is mostly that of NH₃ and two alkanes, which it binds too weakly or not at all. In rev-vdW-DF2, 7 differences between them of over 0.2 eV (0.61 on average) were 25% off, and 100% had the right sign. So rev-vdW-DF2 missed our pass mark (0.2 eV and 25%, with differences under 50% off and 85% right in sign). Trends between faces are barely tested. No measured case had a halogen, a precursor or a large ligand, or was on Mo or a compound.", "A random 75 early fragments were searched again, about three times as hard and from another seed. In rev-vdW-DF2 that found a state over 0.1 eV lower (3% of a mean formation energy) in 6 of them, by at most 0.8 eV. The larger ones among them had had about 50 to 65 starts on PET-MAD, where later ones have 112."], "first_starts_that_became_something_else_on_PET-MAD": {"SiIOC(CH3)(CHC(CH3)(O))* + I*": 42, "cyclo[C(CH3)CHC(CH3)OSiIO]* + I*": 10, "SiOC(CH3)(CHC(CH3)(O))* + 2 I*": 2, "CH3CCHC(CH3)O* + SiIO* + I*": 2, "others": 6}, "formation_energy_eV": {"reaction": "5 CH4(g) + 2 H2O(g) + SiH4(g) + 2 HI(g) → SiI2OC(CH3)(CHC(CH3)(O))* + 11.5 H2(g)", "rev-vdW-DF2": -0.01, "r²SCAN+rVV10": 0.2, "optB88-vdW": -0.22, "RPBE": 3.55, "range": "3.77 eV, 379% of their mean size (0.42 eV without RPBE)", "signs": "differ"}, "in_rev-vdW-DF2": {"bonded": "O to 1 Si; C to 1 Si; Si to 1 Ir; I to 1 Si", "bonds_to_the_slab_Å": {"O6–Si(s)": [1.71], "C9–Si(s)": [1.98], "Si15–Ir(s)": [2.29], "I16–Si(s)": [2.69]}, "own_bonds_Å": {"C1–C5": 1.49, "C5–O6": 1.39, "C5–C7": 1.36, "C7–C9": 1.5, "C9–C10": 1.52, "C9–O14": 1.46, "O14–Si15": 1.65, "Si15–I16": 2.77, "Si15–I17": 2.52}, "bader_charge_e": -0.95, "bader_charges_e": {"C1": 0.03, "C5": 0.48, "O6": -1.35, "C7": -0.05, "C9": -0.1, "C10": 0.04, "O14": -1.31, "Si15": 1.91, "I16": -0.33, "I17": -0.39}, "work_function_eV": {"clean": 4.95, "with_it": 4.78}, "d_band_centre_of_the_bonded_atoms_when_clean_eV": -2.08, "largest_move_of_a_slab_atom_Å": 0.24, "poses_and_their_eV_above_it_on_the_structures_mesh": [["O to 1 Si; C to 1 Si; Si to 1 Ir; I to 1 Si", 0.0], ["O to 1 Si; C to 1 Si; Si to 1 Ir; I to 1 Si (×2)", 0.12], ["O to 1 Si; C to 1 Ir; C to 1 Si; Si to 1 Ir and 1 Si; I to 1 Ir", 0.31]], "structure_Å": "C1 0.00 0.00 2.67; H2 -0.22 -0.71 1.85; H3 1.05 -0.11 2.97; H4 -0.65 -0.27 3.52; C5 -0.31 1.40 2.25; O6 -1.64 1.58 1.90; C7 0.60 2.41 2.29; H8 1.62 2.10 2.56; C9 0.42 3.89 2.14; C10 1.42 4.66 2.99; H11 1.28 5.75 2.85; H12 2.45 4.42 2.68; H13 1.30 4.42 4.05; O14 -0.91 4.28 2.59; Si15 -2.17 4.45 1.53; I16 -2.73 7.02 2.38; I17 -4.23 3.54 2.66; Si(s) -1.91 1.62 0.21; Si(s) 0.60 4.27 0.21; Ir(s) -1.70 3.95 -0.66; Si(s) -4.08 7.27 0.07"}, "run_times": ["a search for a fragment's poses with the learned potential PET-MAD (113 atoms): 938 s on 16 vCPUs (AMD EPYC).", "relaxations with a learned potential, and not DFT (113 atoms): 34 s on one shared H100.", "rev-vdW-DF2 relaxation of a slab, 5 runs (96 to 113 atoms): 55 to 256 s each on 16 vCPUs (AMD EPYC).", "rev-vdW-DF2 single point on a slab, with a search for lower electronic states, 3 runs (96 to 113 atoms): 29 to 733 s each on 16 vCPUs (AMD EPYC, Intel Xeon).", "r²SCAN+rVV10 single point on a slab, with a search for lower electronic states, 2 runs (96 to 113 atoms): 116 to 247 s each on 16 vCPUs (AMD EPYC, Intel Xeon).", "optB88-vdW single point on a slab, with a search for lower electronic states, 2 runs (96 to 113 atoms): 31 to 81 s each on 16 vCPUs (AMD EPYC, Intel Xeon).", "RPBE single point on a slab, with a search for lower electronic states, 2 runs (96 to 113 atoms): 21 to 107 s each on 16 vCPUs (AMD EPYC, Intel Xeon).", "rev-vdW-DF2 force constants of an adsorbate by finite differences in the DFT code, 3 runs (113 atoms): 582 to 1,232 s each on 16 vCPUs (AMD EPYC, Intel Xeon)."]}